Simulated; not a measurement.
{"formula": "PbO", "space_group": "Cmce", "property": "electric field gradients and quadrupole couplings", "method": {"name": "r²SCAN+rVV10", "program": "dft", "known_error": "In our tests on 74 crystals, 83 quadrupole couplings of various elements lay typically 10% from the measured ones, and within 25% four times in five, though small ones can be far off."}, "notes": ["The gradients are for atoms at rest. Vzz is the tensor's principal value of largest size. A coupling is the size of eQVzz/h, for the isotope's tabulated quadrupole moment Q (Stone, IAEA, INDC(NDS)-0833, 2021).", "Spin–orbit coupling is left out, which can move the gradients at and beside Pb. In our tests it moved some heavy elements' by next to nothing, and Bi's in Bi₂Se₃ by over half.", "We haven't compared a gradient at Pb with measurement, so the known error doesn't cover it.", "The remaining notes are on the crystal's structure and ground state.", "The gap in r²SCAN+rVV10 is typically 20 to 30% too narrow, by our tests.", "With spin–orbit coupling a gap in r²SCAN+rVV10 is usually too narrow, so it needn't be nearer the real one than the gap without."], "caution": "The crystal's structure or ground state is in some doubt; see the notes after the results.", "structure": {"cell": {"a": 4.867, "b": 5.093, "c": 12.068}, "sites": [["Pb", "8f", 0, 0.2405, 0.1352], ["O", "8f", 0, 0.1819, 0.3175]], "relaxed_in": "r²SCAN+rVV10", "starting_structure": "a calculated one from the Open Quantum Materials Database"}, "values": {"sites": {"Pb": {"Vzz_1e21_V_per_m2": -44.5, "asymmetry": 0.19}, "O": {"Vzz_1e21_V_per_m2": 2.23, "asymmetry": 0.17, "Vzz_axis": "at 34° to its shortest bond (to Pb)", "isotope": "17O", "quadrupole_coupling_size_MHz": 1.38, "highest_NQR_line_MHz": 0.412}}}, "ground_state": {"method": "r²SCAN+rVV10", "program": "dft", "energy_above_hull_meV_per_atom": 35, "magnetic_order": "none"}, "notes_on_the_results": {"notes": ["By Löwdin's projections, O's p orbital along the axis of Vzz holds 1.61 electrons, and the two across it 1.68 each on average. These counts move charge from anions to cations, so they compare only between sites with like neighbours, and to about 0.03 electron. In our tests an imbalance of under 0.2 electron followed the gradient poorly.", "The remaining notes are on the crystal's structure and ground state.", "The crystal lies 35 meV per atom above another structure of this formula, a measured one (COD 9012701) in space group P4/nmm."]}, "run_times": {"this_property": ["r²SCAN+rVV10 single point with electric field gradients (8 atoms, 256 k-points): 11 s on 4 vCPUs (AMD EPYC).", "r²SCAN+rVV10 single point (8 atoms, 256 k-points): 16 s on 4 vCPUs (AMD EPYC).", "Together these used 1.8 vCPU-minutes."]}}